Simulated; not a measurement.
{"formula": "BiIn3Te6", "space_group": "P2_1/m", "property": "band gap", "method": {"name": "HSE06, without phonons or spin–orbit coupling, but for the values that name the coupling", "program": "dft"}, "notes": ["HSE06's band edges were sought on its k-mesh, at points where the ground state's bands lie at or near their edges, and where its own levels pointed to a narrower gap. So a place that symmetry doesn't fix is usually taken from those bands, and is only rough.", "The change that spin–orbit coupling makes to the gap is from HSE06 made self-consistent with it.", "The gap with the coupling is the one to compare with measurement.", "In our tests on 16 gaps under 4 eV, HSE06 with the coupling was 0.2 eV narrower than measured on average, and it can be 1 eV narrower in an ionic crystal.", "Coordinates of k are in the reciprocal axes of the conventional cell."], "caution": "Some of these results are doubtful; see the notes after them.", "structure": {"cell": {"a": 12.458, "b": 4.265, "c": 13.889, "beta": 116.92}, "sites": [["Bi", "2e", 0.2268, 0.25, 0.2398], ["In", "2e", 0.2086, 0.25, 0.9373], ["In", "2e", 0.4576, 0.25, 0.6641], ["In", "2e", 0.8454, 0.25, 0.3108], ["Te", "2e", 0.0066, 0.25, 0.7225], ["Te", "2e", 0.2067, 0.25, 0.5665], ["Te", "2e", 0.4352, 0.25, 0.1875], ["Te", "2e", 0.6366, 0.25, 0.5903], ["Te", "2e", 0.6503, 0.25, 0.1016], ["Te", "2e", 0.8723, 0.25, 0.961]], "relaxed_in": "r²SCAN+rVV10", "starting_structure": "a calculated one from the Alexandria database"}, "values": {"band_gap_eV": 0.24, "gap_type": "indirect", "valence_top_at": "near k = (0.19, 0.21, −0.22)", "conduction_bottom_at": "near k = (0.23, 0, −0.13)", "least_direct_gap_eV": 0.66, "least_direct_gap_at": "near k = (0.23, 0, −0.17)", "band_gap_with_spin_orbit_eV": 0.14, "least_direct_gap_with_spin_orbit_eV": 0.41}, "ground_state": {"method": "r²SCAN+rVV10", "program": "dft", "energy_above_hull_meV_per_atom": 69, "band_gap_eV": 0.06, "band_gap_with_spin_orbit_eV": 0.0, "magnetic_order": "none"}, "notes_on_the_results": {"notes": ["In so narrow a gap the coupling may have inverted the bands, which this calculation doesn't check."], "on_the_method": {"known_error": "In our tests on 27 semiconductors to which it gave under 1 eV, HSE06 missed the measured gap by 0.2 eV on average."}}, "run_times": {"this_property": ["HSE06 single point with band energies, 10 runs (20 atoms): from 63 s (18 k-points, bands at 11 k-points) to 84 s (15 k-points, bands at 14 k-points) on 32 vCPUs (AMD EPYC), summing to 12 min.", "HSE06 single point with band energies, 5 runs (20 atoms, 8 k-points): from 56 s to 2.1 min (both of those: bands at 11 k-points) on 16 vCPUs, summing to 7.4 min.", "HSE06+SOC single point with band energies, 5 runs (20 atoms, 15 k-points): from 24 min (bands at 3 k-points) to 55 min (bands at 13 k-points) on 8 vCPUs (AMD EPYC), summing to 3.7 h.", "Together these used 38 vCPU-hours."]}}